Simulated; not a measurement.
{"formula": "K2InSi4O10(OH)", "space_group": "P2_1/m", "property": "relaxed structure and formation energy", "method": {"name": "r²SCAN", "program": "dft", "known_error": "On oxides and halides in our tests, it missed measured formation enthalpies by 0.07 eV per atom and volumes by 1% on average. Its competing phases and elements may have used any of our builds. Put on one zero, their energies agreed within 0.13 meV per atom in nine of ten, but about one magnetic run in fifty ended in another state."}, "notes": ["The hull is built from a list of measured and predicted phases of these elements, in the same method. Most of those were relaxed by a learned potential and then loosely by DFT, which in a few left the potential's cell as it was.", "A label such as K1 counts that element's sites, in the structure's order.", "Our list of phases has no other structure of this formula, so none was compared.", "The gap in r²SCAN is typically 20 to 30% too narrow, by our tests."], "structure": {"cell": {"a": 11.415, "b": 8.401, "c": 11.668, "beta": 112.24}, "sites": [["K", "2e", 0.0244, 0.25, 0.0282], ["K", "2e", 0.4328, 0.25, 0.0632], ["K", "2e", 0.5314, 0.25, 0.4603], ["K", "2e", 0.9163, 0.25, 0.4155], ["In", "4f", 0.2878, 0.5058, 0.2148], ["H", "2e", 0.2642, 0.25, 0.299], ["H", "2e", 0.5761, 0.25, 0.74], ["Si", "4f", 0.008, 0.5696, 0.2533], ["Si", "4f", 0.2202, 0.0633, 0.4703], ["Si", "4f", 0.2505, 0.5631, 0.8998], ["Si", "4f", 0.3905, 0.0584, 0.7366], ["O", "2e", 0.0487, 0.25, 0.7571], ["O", "2e", 0.1763, 0.25, 0.4649], ["O", "2e", 0.2588, 0.25, 0.2143], ["O", "2e", 0.4093, 0.25, 0.7246], ["O", "2e", 0.6641, 0.25, 0.7489], ["O", "2e", 0.7069, 0.25, 0.0903], ["O", "4f", 0.0874, 0.5351, 0.4018], ["O", "4f", 0.0899, 0.5425, 0.1716], ["O", "4f", 0.1123, 0.5533, 0.7851], ["O", "4f", 0.2473, 0.0123, 0.0221], ["O", "4f", 0.2676, 0.0028, 0.6143], ["O", "4f", 0.3229, 0.0336, 0.4119], ["O", "4f", 0.3542, 0.0302, 0.8577], ["O", "4f", 0.4867, 0.0362, 0.2547]], "relaxed_in": "r²SCAN", "before_relaxation": {"source": "a measured one from the Crystallography Open Database", "space_group": "P2_1/m", "cell": {"a": 11.41, "b": 8.373, "c": 11.611, "beta": 112.2}, "sites": [["K", "2e", 0.0109, 0.25, 0.0267], ["K", "2e", 0.4369, 0.25, 0.061], ["K", "2e", 0.5297, 0.25, 0.4606], ["K", "2e", 0.9171, 0.25, 0.417], ["In", "4f", 0.2868, 0.5043, 0.2137], ["H", "2e", 0.2333, 0.25, 0.2793], ["H", "2e", 0.574, 0.25, 0.7427], ["Si", "4f", 0.0094, 0.5688, 0.2547], ["Si", "4f", 0.2225, 0.0636, 0.4699], ["Si", "4f", 0.2498, 0.5629, 0.8972], ["Si", "4f", 0.3922, 0.0588, 0.7369], ["O", "2e", 0.0461, 0.25, 0.7557], ["O", "2e", 0.1792, 0.25, 0.4633], ["O", "2e", 0.256, 0.25, 0.2045], ["O", "2e", 0.4111, 0.25, 0.7258], ["O", "2e", 0.6696, 0.25, 0.7562], ["O", "2e", 0.7089, 0.25, 0.0951], ["O", "4f", 0.0889, 0.5341, 0.4025], ["O", "4f", 0.0902, 0.539, 0.1722], ["O", "4f", 0.112, 0.55, 0.7829], ["O", "4f", 0.2471, 0.0088, 0.0207], ["O", "4f", 0.2705, 0.0035, 0.6139], ["O", "4f", 0.3226, 0.0324, 0.4096], ["O", "4f", 0.3544, 0.0294, 0.8572], ["O", "4f", 0.4841, 0.034, 0.2524]]}}, "values": {"formation_energy_eV_per_atom": -2.628, "energy_above_hull_meV_per_atom": 0, "cohesive_energy_eV_per_atom": 5.59, "band_gap_eV": 4.93, "gap_is_direct": false, "least_direct_gap_eV": 4.99, "density_g_per_cm3": 3.09, "volume_Å3_per_atom": 13.63, "magnetic_order": "none", "dimensions_of_bonding": 3, "is_polar": false, "nearest_neighbours_Å": {"H–O": 0.97, "Si–O": 1.57, "In–O": 2.12, "K–O": 2.73}, "neighbours": {"K1": "10 O (5 at 2.73 to 2.91 and 5 at 3.26 to 3.53 Å) and 2 Si at 3.51 Å [2 more O at 3.67 Å]", "K2": "10 O at 2.75 to 3.26 Å [1 more O at 3.86 Å]", "K3": "10 O at 2.88 to 3.47 Å [1 more O at 3.84 Å]", "K4": "9 O at 2.78 to 3.13 Å [2 more O at 3.64 to 3.69 Å]", "In": "6 O at 2.12 to 2.21 Å [InO₆ octahedron, angles 80 to 103°]", "H1": "1 O at 0.97 Å, facing 2 O at 2.20 Å (O–H···O 120°)", "H2": "1 O at 0.97 Å, facing 1 O at 1.84 Å (O–H···O 179°)", "Si1, Si2, Si3 and Si4": "4 O at 1.57 to 1.65 Å [SiO₄ tetrahedron, angles 103 to 116°]", "O1 and O6": "2 Si at 1.63 Å (136 to 148° apart) and 1 K at 3.02 to 3.28 Å", "O2": "2 Si at 1.64 Å (146° apart) and 1 K at 2.80 Å", "O3": "1 H at 0.97 Å, 2 In at 2.17 Å (In–O–In 163°) and 2 K at 2.73 and 3.12 Å", "O4": "2 Si at 1.64 Å (159° apart)", "O5": "1 H at 0.97 Å, 2 In at 2.12 Å (In–O–In 150°) and 1 K at 3.13 Å", "O7": "2 Si at 1.64 and 1.65 Å (130° apart) and 2 K at 2.81 and 3.13 Å", "O8, O12 and O14": "1 Si at 1.58 Å, 1 In at 2.14 to 2.21 Å (Si–O–In 127 to 140°) and 2 K at 2.75 to 2.96 Å", "O9, O11 and O13": "2 Si at 1.63 to 1.64 Å (130 to 141° apart) and 2 K (1 at 2.78 to 2.91 and 1 at 3.26 to 3.53 Å)", "O10": "1 Si at 1.57 Å, 1 In at 2.12 Å (Si–O–In 149°) and 2 K at 2.82 and 3.26 Å"}, "shortest_distances_of_other_pairs_Å": {"Si–Si": 2.98, "In–Si": 3.4, "K–Si": 3.45, "K–In": 3.56}, "lowest_mixture_of_other_formulas": [{"formula": "K4In2Si8O21", "space_group": "P2_1/c", "share_of_atoms": 0.737, "formation_energy_eV_per_atom": -2.745, "structure_is_from": "the Materials Project"}, {"formula": "KHSi2O5", "space_group": "Pnma", "share_of_atoms": 0.19, "formation_energy_eV_per_atom": -2.579, "structure_is_from": "the Materials Project"}, {"formula": "In(OH)3", "space_group": "R-3", "share_of_atoms": 0.074, "formation_energy_eV_per_atom": -1.374, "structure_is_from": "the Materials Project"}], "energy_above_that_mixture_meV_per_atom": -16}, "measured": ["Measured at an unlisted temperature: a = 11.410 Å, b = 8.373 Å, c = 11.611 Å and β = 112.20° (Hung et al., Inorganic Chemistry, 2003; COD 4313787). The relaxed volume is 0.8% larger. In the measured cell, the relaxed fractional coordinates put every atom but H within 0.15 Å of its measured place, and every H within 0.34 Å. A measured place of H is often rough, above all where it was found with X-rays, which hardly see H and put it too near the atom that it is bonded to.", "Measured: volume 13.51 Å³/atom (293 K, diffraction)."], "notes_on_the_results": {"notes": ["DFT reaches this structure both by itself and after a learned potential has taken the relaxation's first steps. No distortion of lower symmetry was looked for, except any that an order of spins or orbitals brings, so the crystal may be unstable against one.", "Through its 6 O, In shares corners with 2 In (In–O–In 150 to 163°) and 4 Si. Through its 4 O, each Si shares corners with 1 In and 3 Si (Si–O–Si 130 to 159°). That count leaves out K.", "The formation energy is relative to bcc K, tetragonal In, H₂ molecules, diamond Si and O₂ molecules.", "The relaxed crystal is itself among the listed phases, one from the Materials Project, and the Materials Project or the COD lists a sample in its space group.", "No moments survive from a start with parallel spins.", "The band gap is indirect, from the zone-boundary point k = (0.5, 0, −0.5) to Γ. The least direct gap lies at Γ. Here k is in the reciprocal axes of the conventional cell."]}, "run_times": {"relaxation_and_ground_state": ["The learned potential PET-MAD, first guess at the structure, which DFT may not use (76 atoms): 48 s on 4 vCPUs (AMD EPYC).", "r²SCAN single point, 3 runs (76 atoms): from 27 s to 32 s (both of those: 12 k-points, spin-polarised) on 16 vCPUs (AMD EPYC), summing to 87 s.", "r²SCAN relaxation, 2 runs (76 atoms): 24 s (9 k-points, 7 steps) and 34 s (12 k-points, 8 steps) on 16 vCPUs (AMD EPYC).", "r²SCAN single point with band energies, 2 runs (76 atoms, 12 k-points): 32 s (bands at 21 k-points) and 52 s (bands at 49 k-points) on 16 vCPUs (AMD EPYC).", "Together these used 64 vCPU-minutes."]}}